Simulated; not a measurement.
{"material": "amorphous La₀.₈P₀.₂O₁.₇ on 4H-SiC", "family": "amorphous insulators on GaN and silicon carbide", "design": {"channel": "4H-SiC", "host": "La", "guest": "P", "share": 0.2, "nitrogen": 0}, "what": "one periodic stack of amorphous La₀.₈P₀.₂O₁.₇ and 4H-SiC(0001), with two interfaces", "formula": "La27C120H24O70P7Si120", "method": "Quenched from the melt with the learned potential PET-MAD, and partly relaxed in r²SCAN with the channel's inner planes held. The barriers use this stack's line-up, HSE06 edges for the channel, and dielectric-dependent PBE0 edges for the vibrating glass. The channel is two mirrored halves, whose backs are capped with hydrogen and face each other across a gap.", "check_against_measurements": {"summary": "Barriers for holes were compared with 18 photoemission values from three groups, mostly of simple oxides on GaN. A change of insulator within one group's values was 0.63 eV off, against 1.03 eV for predicting no change, but among the metal oxides alone it was hardly better than predicting no change. Barriers for electrons failed the same check (1.6 eV off, no better than no change), and oxynitrides, the interface's own dipole and the other properties are unchecked.", "properties": {"barrier for holes": {"bar": "missed, with an error in a change of 0.63 eV, where 0.5 was allowed and predicting no change gives 1.03", "least_change_taken_as_resolved": "0.65 eV"}}, "failed": {"barrier for electrons": "an error in a change of 1.63 eV, against a bar of 0.50 and 1.60 for predicting no change"}}, "known_limit": "Against 12 measured cases on GaN and SiC, ten of this method's conduction edges were within about 0.8 eV, as often high as low. MgO's was about 3 eV too low, and that of an oxide of Al and Ti 1.5 eV too high. So a change in the barrier for electrons between insulators was no better than predicting none.", "caveats": ["By our own rule, a cell is partly crystallised if its cations' strongest Bragg peak is over half a perfect crystal's. Glassy ones have 0.15 to 0.4 of it, and some lie between.", "The hybrid's gaps of these glasses can miss those of real films by about 2 eV either way. Silica's is 9.9 eV against a measured 8.9 (Afanas'ev and Stesmans, 2000), and MgO's barriers on GaN are 2.3 eV for holes and 0.1 for electrons, against a measured 1.2 and 2.8 (Supardan and colleagues, 2019)."], "quench_ps": 13.8, "partly_crystallised": false, "strongest_bragg_peak_of_the_cations": 0.432, "barriers_ev": {"electrons": 1.004, "holes": 1.732}, "r2scan_gap_at_one_k_point_ev": 0.921, "largest_force_left_ev_angstrom": 1.46, "structure_from_learned_potential": {"lattice_angstrom": [[9.228, 5.328, 0.0], [-9.228, 5.328, 0.0], [0.0, 0.0, 46.227]], "sites_fractional": [["Si", 0.004, 0.4999, 0.5919], ["Si", 0.1715, 0.8377, 0.5954], ["Si", 0.007, 0.0056, 0.5947], ["Si", 0.1721, 0.3363, 0.5909], ["Si", 0.3385, 0.6676, 0.5949], ["Si", 0.336, 0.1688, 0.5939], ["Si", 0.4995, 0.5009, 0.5952], ["Si", 0.6699, 0.8359, 0.5846], ["Si", 0.5078, 0.0029, 0.5928], ["Si", 0.6646, 0.3322, 0.5925], ["Si", 0.8377, 0.6651, 0.5932], ["Si", 0.8386, 0.1778, 0.5931], ["C", 0.1711, 0.6696, 0.5808], ["C", 0.3382, 0.0018, 0.58], ["C", 0.1694, 0.167, 0.5787], ["C", 0.3387, 0.5047, 0.579], ["C", 0.5021, 0.8338, 0.5784], ["C", 0.5001, 0.3369, 0.5793], ["C", 0.6693, 0.6673, 0.5799], ["C", 0.8374, 0.0063, 0.5809], ["C", 0.6711, 0.1688, 0.5786], ["C", 0.836, 0.4994, 0.579], ["C", 0.0029, 0.8359, 0.5803], ["C", 0.0034, 0.3353, 0.5779], ["Si", 0.1674, 0.6673, 0.5392], ["Si", 0.3338, 0.0005, 0.5391], ["Si", 0.1677, 0.1662, 0.5385], ["Si", 0.3345, 0.5008, 0.5386], ["Si", 0.4991, 0.833, 0.5376], ["Si", 0.499, 0.3337, 0.5388], ["Si", 0.6664, 0.6654, 0.538], ["Si", 0.835, 0.0024, 0.5381], ["Si", 0.6674, 0.1674, 0.5383], ["Si", 0.834, 0.4999, 0.5384], ["Si", 0.0015, 0.834, 0.5392], ["Si", 0.0001, 0.3338, 0.5378], ["C", 0.1667, 0.5, 0.5248], ["C", 0.3333, 0.8333, 0.5248], ["C", 0.1667, 1.0, 0.5248], ["C", 0.3333, 0.3333, 0.5248], ["C", 0.5, 0.6667, 0.5248], ["C", 0.5, 0.1667, 0.5248], ["C", 0.6667, 0.5, 0.5248], ["C", 0.8333, 0.8333, 0.5248], ["C", 0.6667, 1.0, 0.5248], ["C", 0.8333, 0.3333, 0.5248], ["C", 0.0, 0.6667, 0.5248], ["C", 0.0, 0.1667, 0.5248], ["Si", 0.1667, 0.5, 0.4839], ["Si", 0.3333, 0.8333, 0.4839], ["Si", 0.1667, 1.0, 0.4839], ["Si", 0.3333, 0.3333, 0.4839], ["Si", 0.5, 0.6667, 0.4839], ["Si", 0.5, 0.1667, 0.4839], ["Si", 0.6667, 0.5, 0.4839], ["Si", 0.8333, 0.8333, 0.4839], ["Si", 0.6667, 1.0, 0.4839], ["Si", 0.8333, 0.3333, 0.4839], ["Si", 0.0, 0.6667, 0.4839], ["Si", 0.0, 0.1667, 0.4839], ["C", 0.1667, 0.6667, 0.4702], ["C", 0.3333, 0.0, 0.4702], ["C", 0.1667, 0.1667, 0.4702], ["C", 0.3333, 0.5, 0.4702], ["C", 0.5, 0.8333, 0.4702], ["C", 0.5, 0.3333, 0.4702], ["C", 0.6667, 0.6667, 0.4702], ["C", 0.8333, 0.0, 0.4702], ["C", 0.6667, 0.1667, 0.4702], ["C", 0.8333, 0.5, 0.4702], ["C", 0.0, 0.8333, 0.4702], ["C", 0.0, 0.3333, 0.4702], ["Si", 0.1667, 0.6667, 0.4294], ["Si", 0.3333, 0.0, 0.4294], ["Si", 0.1667, 0.1667, 0.4294], ["Si", 0.3333, 0.5, 0.4294], ["Si", 0.5, 0.8333, 0.4294], ["Si", 0.5, 0.3333, 0.4294], ["Si", 0.6667, 0.6667, 0.4294], ["Si", 0.8333, 0.0, 0.4294], ["Si", 0.6667, 0.1667, 0.4294], ["Si", 0.8333, 0.5, 0.4294], ["Si", 0.0, 0.8333, 0.4294], ["Si", 0.0, 0.3333, 0.4294], ["C", 1.0, 0.5, 0.4159], ["C", 0.1667, 0.8333, 0.4159], ["C", 0.0, 0.0, 0.4159], ["C", 0.1667, 0.3333, 0.4159], ["C", 0.3333, 0.6667, 0.4159], ["C", 0.3333, 0.1667, 0.4159], ["C", 0.5, 0.5, 0.4159], ["C", 0.6667, 0.8333, 0.4159], ["C", 0.5, 1.0, 0.4159], ["C", 0.6667, 0.3333, 0.4159], ["C", 0.8333, 0.6667, 0.4159], ["C", 0.8333, 0.1667, 0.4159], ["Si", 1.0, 0.5, 0.3749], ["Si", 0.1667, 0.8333, 0.3749], ["Si", 0.0, 0.0, 0.3749], ["Si", 0.1667, 0.3333, 0.3749], ["Si", 0.3333, 0.6667, 0.3749], ["Si", 0.3333, 0.1667, 0.3749], ["Si", 0.5, 0.5, 0.3749], ["Si", 0.6667, 0.8333, 0.3749], ["Si", 0.5, 1.0, 0.3749], ["Si", 0.6667, 0.3333, 0.3749], ["Si", 0.8333, 0.6667, 0.3749], ["Si", 0.8333, 0.1667, 0.3749], ["C", 0.1667, 0.6667, 0.3613], ["C", 0.3333, 0.0, 0.3613], ["C", 0.1667, 0.1667, 0.3613], ["C", 0.3333, 0.5, 0.3613], ["C", 0.5, 0.8333, 0.3613], ["C", 0.5, 0.3333, 0.3613], ["C", 0.6667, 0.6667, 0.3613], ["C", 0.8333, 0.0, 0.3613], ["C", 0.6667, 0.1667, 0.3613], ["C", 0.8333, 0.5, 0.3613], ["C", 0.0, 0.8333, 0.3613], ["C", 0.0, 0.3333, 0.3613], ["H", 0.1667, 0.6667, 0.3382], ["H", 0.3333, 0.0, 0.3382], ["H", 0.1667, 0.1667, 0.3382], ["H", 0.3333, 0.5, 0.3382], ["H", 0.5, 0.8333, 0.3382], ["H", 0.5, 0.3333, 0.3382], ["H", 0.6667, 0.6667, 0.3382], ["H", 0.8333, 0.0, 0.3382], ["H", 0.6667, 0.1667, 0.3382], ["H", 0.8333, 0.5, 0.3382], ["H", 0.0, 0.8333, 0.3382], ["H", 0.0, 0.3333, 0.3382], ["Si", 0.0018, 0.5013, 0.9983], ["Si", 0.1664, 0.8336, 0.9976], ["Si", 0.0033, 0.0005, 0.9998], ["Si", 0.1685, 0.3368, 0.0008], ["Si", 0.3367, 0.6687, 0.0036], ["Si", 0.3323, 0.1693, 0.9977], ["Si", 0.5012, 0.5032, 0.9981], ["Si", 0.6692, 0.8345, 0.0037], ["Si", 0.5023, 0.001, 0.0032], ["Si", 0.665, 0.3306, 0.9989], ["Si", 0.8338, 0.6659, 0.9977], ["Si", 0.8406, 0.1681, 0.9999], ["C", 0.1683, 0.6682, 0.013], ["C", 0.3342, 0.0017, 0.0124], ["C", 0.1681, 0.1682, 0.0136], ["C", 0.3371, 0.503, 0.0143], ["C", 0.5024, 0.8353, 0.016], ["C", 0.4998, 0.3349, 0.0123], ["C", 0.6685, 0.6671, 0.0132], ["C", 0.8359, 0.0011, 0.0139], ["C", 0.6708, 0.1666, 0.0133], ["C", 0.8333, 0.4992, 0.0124], ["C", 0.0008, 0.8317, 0.0128], ["C", 0.0004, 0.3353, 0.0137], ["Si", 0.1661, 0.6668, 0.0543], ["Si", 0.3327, 0.0005, 0.0541], ["Si", 0.1673, 0.1668, 0.0542], ["Si", 0.3342, 0.5001, 0.0549], ["Si", 0.5002, 0.8336, 0.0561], ["Si", 0.4996, 0.3338, 0.0536], ["Si", 0.6672, 0.666, 0.0544], ["Si", 0.8343, 0.0006, 0.0549], ["Si", 0.6679, 0.1673, 0.0546], ["Si", 0.8333, 0.5001, 0.0536], ["Si", 0.0002, 0.8326, 0.0538], ["Si", 0.9996, 0.3337, 0.0544], ["C", 0.1667, 0.5, 0.068], ["C", 0.3333, 0.8333, 0.068], ["C", 0.1667, 1.0, 0.068], ["C", 0.3333, 0.3333, 0.068], ["C", 0.5, 0.6667, 0.068], ["C", 0.5, 0.1667, 0.068], ["C", 0.6667, 0.5, 0.068], ["C", 0.8333, 0.8333, 0.068], ["C", 0.6667, 1.0, 0.068], ["C", 0.8333, 0.3333, 0.068], ["C", 0.0, 0.6667, 0.068], ["C", 0.0, 0.1667, 0.068], ["Si", 0.1667, 0.5, 0.1089], ["Si", 0.3333, 0.8333, 0.1089], ["Si", 0.1667, 1.0, 0.1089], ["Si", 0.3333, 0.3333, 0.1089], ["Si", 0.5, 0.6667, 0.1089], ["Si", 0.5, 0.1667, 0.1089], ["Si", 0.6667, 0.5, 0.1089], ["Si", 0.8333, 0.8333, 0.1089], ["Si", 0.6667, 1.0, 0.1089], ["Si", 0.8333, 0.3333, 0.1089], ["Si", 0.0, 0.6667, 0.1089], ["Si", 0.0, 0.1667, 0.1089], ["C", 0.1667, 0.6667, 0.1226], ["C", 0.3333, 0.0, 0.1226], ["C", 0.1667, 0.1667, 0.1226], ["C", 0.3333, 0.5, 0.1226], ["C", 0.5, 0.8333, 0.1226], ["C", 0.5, 0.3333, 0.1226], ["C", 0.6667, 0.6667, 0.1226], ["C", 0.8333, 0.0, 0.1226], ["C", 0.6667, 0.1667, 0.1226], ["C", 0.8333, 0.5, 0.1226], ["C", 0.0, 0.8333, 0.1226], ["C", 0.0, 0.3333, 0.1226], ["Si", 0.1667, 0.6667, 0.1634], ["Si", 0.3333, 0.0, 0.1634], ["Si", 0.1667, 0.1667, 0.1634], ["Si", 0.3333, 0.5, 0.1634], ["Si", 0.5, 0.8333, 0.1634], ["Si", 0.5, 0.3333, 0.1634], ["Si", 0.6667, 0.6667, 0.1634], ["Si", 0.8333, 0.0, 0.1634], ["Si", 0.6667, 0.1667, 0.1634], ["Si", 0.8333, 0.5, 0.1634], ["Si", 0.0, 0.8333, 0.1634], ["Si", 0.0, 0.3333, 0.1634], ["C", 1.0, 0.5, 0.1769], ["C", 0.1667, 0.8333, 0.1769], ["C", 0.0, 0.0, 0.1769], ["C", 0.1667, 0.3333, 0.1769], ["C", 0.3333, 0.6667, 0.1769], ["C", 0.3333, 0.1667, 0.1769], ["C", 0.5, 0.5, 0.1769], ["C", 0.6667, 0.8333, 0.1769], ["C", 0.5, 1.0, 0.1769], ["C", 0.6667, 0.3333, 0.1769], ["C", 0.8333, 0.6667, 0.1769], ["C", 0.8333, 0.1667, 0.1769], ["Si", 1.0, 0.5, 0.2179], ["Si", 0.1667, 0.8333, 0.2179], ["Si", 0.0, 0.0, 0.2179], ["Si", 0.1667, 0.3333, 0.2179], ["Si", 0.3333, 0.6667, 0.2179], ["Si", 0.3333, 0.1667, 0.2179], ["Si", 0.5, 0.5, 0.2179], ["Si", 0.6667, 0.8333, 0.2179], ["Si", 0.5, 1.0, 0.2179], ["Si", 0.6667, 0.3333, 0.2179], ["Si", 0.8333, 0.6667, 0.2179], ["Si", 0.8333, 0.1667, 0.2179], ["C", 0.1667, 0.6667, 0.2315], ["C", 0.3333, 0.0, 0.2315], ["C", 0.1667, 0.1667, 0.2315], ["C", 0.3333, 0.5, 0.2315], ["C", 0.5, 0.8333, 0.2315], ["C", 0.5, 0.3333, 0.2315], ["C", 0.6667, 0.6667, 0.2315], ["C", 0.8333, 0.0, 0.2315], ["C", 0.6667, 0.1667, 0.2315], ["C", 0.8333, 0.5, 0.2315], ["C", 0.0, 0.8333, 0.2315], ["C", 0.0, 0.3333, 0.2315], ["H", 0.1667, 0.6667, 0.2547], ["H", 0.3333, 0.0, 0.2547], ["H", 0.1667, 0.1667, 0.2547], ["H", 0.3333, 0.5, 0.2547], ["H", 0.5, 0.8333, 0.2547], ["H", 0.5, 0.3333, 0.2547], ["H", 0.6667, 0.6667, 0.2547], ["H", 0.8333, 0.0, 0.2547], ["H", 0.6667, 0.1667, 0.2547], ["H", 0.8333, 0.5, 0.2547], ["H", 0.0, 0.8333, 0.2547], ["H", 0.0, 0.3333, 0.2547], ["La", 0.4448, 0.805, 0.759], ["O", 0.8289, 0.6496, 0.6276], ["O", 0.261, 0.8919, 0.9053], ["O", 0.1727, 0.8457, 0.6304], ["O", 0.0254, 0.2506, 0.9181], ["La", 0.9936, 0.4986, 0.7105], ["O", 0.8877, 0.7405, 0.9032], ["O", 0.0091, 0.5101, 0.9633], ["O", 0.2853, 0.5354, 0.8998], ["O", 0.2861, 0.1716, 0.8992], ["La", 0.0852, 0.4133, 0.867], ["O", 0.2075, 0.6491, 0.8444], ["O", 0.3959, 0.1375, 0.8234], ["O", 0.6078, 0.3617, 0.779], ["P", 0.155, 0.0625, 0.7196], ["O", 0.8022, 0.0786, 0.7925], ["O", 0.0233, 0.94, 0.735], ["O", 0.099, 0.3583, 0.8093], ["O", 0.5308, 0.1332, 0.8772], ["O", 0.5321, 0.6381, 0.7342], ["O", 0.7334, 0.4604, 0.7178], ["O", 0.5236, 0.9952, 0.627], ["La", 0.4766, 0.1433, 0.9253], ["O", 0.1751, 0.3554, 0.9668], ["O", 0.7913, 0.896, 0.8501], ["O", 0.8562, 0.1634, 0.9642], ["P", 0.6778, 0.0092, 0.7076], ["La", 0.6643, 0.6729, 0.9227], ["La", 0.9437, 0.1707, 0.7532], ["La", 0.2974, 0.9269, 0.8559], ["O", 0.1276, 0.1423, 0.7836], ["La", 0.3006, 0.3612, 0.929], ["O", 0.5094, 0.977, 0.9659], ["La", 0.2306, 0.2667, 0.6637], ["O", 0.1277, 0.1902, 0.7151], ["O", 0.8052, 0.4363, 0.8162], ["La", 0.8442, 0.7214, 0.8531], ["O", 0.1759, 0.3431, 0.625], ["La", 0.654, 0.4497, 0.6649], ["O", 0.7685, 0.2013, 0.9181], ["La", 0.3923, 0.0214, 0.6612], ["O", 0.8342, 0.3739, 0.6681], ["O", 0.9738, 0.4021, 0.7549], ["La", 0.1958, 0.6661, 0.9246], ["O", 0.326, 0.1664, 0.9625], ["La", 0.2321, 0.9884, 0.7853], ["O", 0.8218, 0.6585, 0.9626], ["La", 0.5202, 0.7064, 0.6664], ["La", 0.0799, 0.5529, 0.7964], ["O", 0.6516, 0.3174, 0.6264], ["O", 0.5843, 0.4027, 0.9118], ["O", 0.2871, 0.5983, 0.7223], ["O", 0.006, 0.4818, 0.6278], ["La", 0.0835, 0.9498, 0.9259], ["La", 0.4787, 0.3341, 0.8636], ["O", 0.4974, 0.0449, 0.7715], ["La", 0.791, 0.6942, 0.7297], ["O", 0.0418, 0.3461, 0.6704], ["O", 0.8236, 0.6237, 0.7809], ["La", 0.9684, 0.8246, 0.6612], ["La", 0.4433, 0.6665, 0.8443], ["O", 0.5094, 0.9184, 0.839], ["O", 0.6005, 0.6201, 0.8754], ["O", 0.507, 0.8326, 0.9224], ["O", 0.0058, 0.0147, 0.6293], ["O", 0.8585, 0.2094, 0.6291], ["O", 0.2188, 0.7699, 0.7727], ["O", 0.8616, 0.1996, 0.8521], ["P", 0.8747, 0.1546, 0.9306], ["O", 0.6554, 0.3053, 0.9644], ["O", 0.506, 0.5119, 0.6304], ["O", 0.6284, 0.5262, 0.8197], ["O", 0.7652, 0.1739, 0.7146], ["O", 0.3246, 0.4029, 0.8438], ["O", 0.3327, 0.1676, 0.629], ["O", 0.1683, 0.8333, 0.9626], ["O", 0.9999, 0.0003, 0.9653], ["P", 0.3732, 0.5118, 0.726], ["O", 0.3959, 0.4781, 0.6926], ["La", 0.9753, 0.0917, 0.8249], ["O", 0.7149, 0.9372, 0.7328], ["O", 0.1754, 0.021, 0.6882], ["La", 0.3208, 0.3807, 0.7935], ["O", 0.0004, 0.5273, 0.8961], ["O", 0.365, 0.6832, 0.6292], ["O", 0.2943, 0.1044, 0.7368], ["La", 0.821, 0.4676, 0.9296], ["La", 0.6865, 0.0206, 0.877], ["O", 0.7216, 0.6965, 0.6807], ["P", 0.9345, 0.3477, 0.649], ["O", 0.8213, 0.9983, 0.9204], ["La", 0.5677, 0.2284, 0.7317], ["O", 0.6442, 0.8367, 0.9668], ["O", 0.4786, 0.2321, 0.6858], ["O", 0.5128, 0.9644, 0.709], ["O", 0.986, 0.6984, 0.7006], ["O", 0.7035, 0.9617, 0.6784], ["La", 0.6372, 0.1477, 0.8112], ["O", 0.3836, 0.6229, 0.7946], ["P", 0.5102, 0.8396, 0.9546], ["P", 0.7164, 0.4886, 0.798], ["O", 0.4991, 0.5167, 0.9632], ["O", 0.0759, 0.8983, 0.8315], ["O", 0.3711, 0.703, 0.9667]]}, "structure_after_r2scan": {"lattice_angstrom": [[9.228, 5.328, 0.0], [-9.228, 5.328, 0.0], [0.0, 0.0, 46.227]], "sites_fractional": [["Si", 0.9998, 0.497, 0.5923], ["Si", 0.1703, 0.8361, 0.5956], ["Si", 0.0034, 0.0028, 0.595], ["Si", 0.1679, 0.3338, 0.5907], ["Si", 0.3321, 0.6622, 0.5941], ["Si", 0.3322, 0.1671, 0.5933], ["Si", 0.4961, 0.4971, 0.5942], ["Si", 0.6683, 0.8347, 0.5835], ["Si", 0.506, 0.9994, 0.5927], ["Si", 0.6602, 0.3284, 0.5929], ["Si", 0.8355, 0.6641, 0.5934], ["Si", 0.8362, 0.1759, 0.593], ["C", 0.1667, 0.6669, 0.5809], ["C", 0.3368, 0.0003, 0.5802], ["C", 0.1659, 0.1647, 0.5787], ["C", 0.3351, 0.501, 0.5785], ["C", 0.4989, 0.8303, 0.5783], ["C", 0.4978, 0.3341, 0.579], ["C", 0.6674, 0.6657, 0.5798], ["C", 0.8355, 0.005, 0.5807], ["C", 0.6686, 0.1666, 0.5788], ["C", 0.8323, 0.4971, 0.5796], ["C", 0.0015, 0.8341, 0.5806], ["C", 0.0005, 0.3339, 0.5778], ["Si", 0.1663, 0.6665, 0.5393], ["Si", 0.3336, 0.0004, 0.5392], ["Si", 0.167, 0.1656, 0.5385], ["Si", 0.3338, 0.5, 0.5384], ["Si", 0.4986, 0.8324, 0.5373], ["Si", 0.4986, 0.3331, 0.5387], ["Si", 0.6662, 0.6653, 0.5378], ["Si", 0.8349, 0.0022, 0.5379], ["Si", 0.6671, 0.1673, 0.5384], ["Si", 0.8336, 0.4994, 0.5388], ["Si", 0.0015, 0.8338, 0.5394], ["Si", 0.9995, 0.3337, 0.5379], ["C", 0.1667, 0.5, 0.5248], ["C", 0.3333, 0.8333, 0.5248], ["C", 0.1667, 1.0, 0.5248], ["C", 0.3333, 0.3333, 0.5248], ["C", 0.5, 0.6667, 0.5248], ["C", 0.5, 0.1667, 0.5248], ["C", 0.6667, 0.5, 0.5248], ["C", 0.8333, 0.8333, 0.5248], ["C", 0.6667, 1.0, 0.5248], ["C", 0.8333, 0.3333, 0.5248], ["C", 0.0, 0.6667, 0.5248], ["C", 0.0, 0.1667, 0.5248], ["Si", 0.1667, 0.5, 0.4839], ["Si", 0.3333, 0.8333, 0.4839], ["Si", 0.1667, 1.0, 0.4839], ["Si", 0.3333, 0.3333, 0.4839], ["Si", 0.5, 0.6667, 0.4839], ["Si", 0.5, 0.1667, 0.4839], ["Si", 0.6667, 0.5, 0.4839], ["Si", 0.8333, 0.8333, 0.4839], ["Si", 0.6667, 1.0, 0.4839], ["Si", 0.8333, 0.3333, 0.4839], ["Si", 0.0, 0.6667, 0.4839], ["Si", 0.0, 0.1667, 0.4839], ["C", 0.1667, 0.6667, 0.4702], ["C", 0.3333, 0.0, 0.4702], ["C", 0.1667, 0.1667, 0.4702], ["C", 0.3333, 0.5, 0.4702], ["C", 0.5, 0.8333, 0.4702], ["C", 0.5, 0.3333, 0.4702], ["C", 0.6667, 0.6667, 0.4702], ["C", 0.8333, 0.0, 0.4702], ["C", 0.6667, 0.1667, 0.4702], ["C", 0.8333, 0.5, 0.4702], ["C", 0.0, 0.8333, 0.4702], ["C", 0.0, 0.3333, 0.4702], ["Si", 0.1667, 0.6667, 0.4294], ["Si", 0.3333, 0.0, 0.4294], ["Si", 0.1667, 0.1667, 0.4294], ["Si", 0.3333, 0.5, 0.4294], ["Si", 0.5, 0.8333, 0.4294], ["Si", 0.5, 0.3333, 0.4294], ["Si", 0.6667, 0.6667, 0.4294], ["Si", 0.8333, 0.0, 0.4294], ["Si", 0.6667, 0.1667, 0.4294], ["Si", 0.8333, 0.5, 0.4294], ["Si", 0.0, 0.8333, 0.4294], ["Si", 0.0, 0.3333, 0.4294], ["C", 1.0, 0.5, 0.4159], ["C", 0.1667, 0.8333, 0.4159], ["C", 0.0, 0.0, 0.4159], ["C", 0.1667, 0.3333, 0.4159], ["C", 0.3333, 0.6667, 0.4159], ["C", 0.3333, 0.1667, 0.4159], ["C", 0.5, 0.5, 0.4159], ["C", 0.6667, 0.8333, 0.4159], ["C", 0.5, 1.0, 0.4159], ["C", 0.6667, 0.3333, 0.4159], ["C", 0.8333, 0.6667, 0.4159], ["C", 0.8333, 0.1667, 0.4159], ["Si", 1.0, 0.5, 0.3749], ["Si", 0.1667, 0.8333, 0.3749], ["Si", 0.0, 0.0, 0.3749], ["Si", 0.1667, 0.3333, 0.3749], ["Si", 0.3333, 0.6667, 0.3749], ["Si", 0.3333, 0.1667, 0.3749], ["Si", 0.5, 0.5, 0.3749], ["Si", 0.6667, 0.8333, 0.3749], ["Si", 0.5, 1.0, 0.3749], ["Si", 0.6667, 0.3333, 0.3749], ["Si", 0.8333, 0.6667, 0.3749], ["Si", 0.8333, 0.1667, 0.3749], ["C", 0.1667, 0.6667, 0.3613], ["C", 0.3333, 0.0, 0.3613], ["C", 0.1667, 0.1667, 0.3613], ["C", 0.3333, 0.5, 0.3613], ["C", 0.5, 0.8333, 0.3613], ["C", 0.5, 0.3333, 0.3613], ["C", 0.6667, 0.6667, 0.3613], ["C", 0.8333, 0.0, 0.3613], ["C", 0.6667, 0.1667, 0.3613], ["C", 0.8333, 0.5, 0.3613], ["C", 0.0, 0.8333, 0.3613], ["C", 0.0, 0.3333, 0.3613], ["H", 0.1667, 0.6667, 0.3382], ["H", 0.3333, 0.0, 0.3382], ["H", 0.1667, 0.1667, 0.3382], ["H", 0.3333, 0.5, 0.3382], ["H", 0.5, 0.8333, 0.3382], ["H", 0.5, 0.3333, 0.3382], ["H", 0.6667, 0.6667, 0.3382], ["H", 0.8333, 0.0, 0.3382], ["H", 0.6667, 0.1667, 0.3382], ["H", 0.8333, 0.5, 0.3382], ["H", 0.0, 0.8333, 0.3382], ["H", 0.0, 0.3333, 0.3382], ["Si", 0.9984, 0.4994, 0.9985], ["Si", 0.1646, 0.8321, 0.9979], ["Si", 0.0017, 0.0004, 0.9996], ["Si", 0.1656, 0.3364, 0.0011], ["Si", 0.3339, 0.6665, 0.004], ["Si", 0.3307, 0.1682, 0.9984], ["Si", 0.4982, 0.5006, 0.9985], ["Si", 0.6671, 0.8328, 0.0037], ["Si", 0.5004, 0.9998, 0.0035], ["Si", 0.6618, 0.3276, 0.9992], ["Si", 0.8312, 0.665, 0.9977], ["Si", 0.8373, 0.1659, 0.9999], ["C", 0.166, 0.6666, 0.0131], ["C", 0.3325, 0.0003, 0.0126], ["C", 0.1664, 0.1679, 0.0136], ["C", 0.335, 0.5015, 0.0146], ["C", 0.5006, 0.8339, 0.016], ["C", 0.4982, 0.3336, 0.0127], ["C", 0.6662, 0.6657, 0.0132], ["C", 0.834, 0.9996, 0.0138], ["C", 0.6689, 0.1647, 0.0136], ["C", 0.8306, 0.498, 0.0123], ["C", 0.9989, 0.8312, 0.0127], ["C", 0.9973, 0.3335, 0.0138], ["Si", 0.1655, 0.6662, 0.0543], ["Si", 0.3325, 0.0002, 0.0541], ["Si", 0.1669, 0.1668, 0.0541], ["Si", 0.3338, 0.4997, 0.0549], ["Si", 0.5001, 0.8334, 0.0561], ["Si", 0.4993, 0.3336, 0.0537], ["Si", 0.6668, 0.6657, 0.0543], ["Si", 0.8341, 0.0002, 0.0547], ["Si", 0.6677, 0.1669, 0.0546], ["Si", 0.8327, 0.4997, 0.0535], ["Si", 0.9997, 0.8325, 0.0536], ["Si", 0.9989, 0.3332, 0.0543], ["C", 0.1667, 0.5, 0.068], ["C", 0.3333, 0.8333, 0.068], ["C", 0.1667, 1.0, 0.068], ["C", 0.3333, 0.3333, 0.068], ["C", 0.5, 0.6667, 0.068], ["C", 0.5, 0.1667, 0.068], ["C", 0.6667, 0.5, 0.068], ["C", 0.8333, 0.8333, 0.068], ["C", 0.6667, 1.0, 0.068], ["C", 0.8333, 0.3333, 0.068], ["C", 0.0, 0.6667, 0.068], ["C", 0.0, 0.1667, 0.068], ["Si", 0.1667, 0.5, 0.1089], ["Si", 0.3333, 0.8333, 0.1089], ["Si", 0.1667, 1.0, 0.1089], ["Si", 0.3333, 0.3333, 0.1089], ["Si", 0.5, 0.6667, 0.1089], ["Si", 0.5, 0.1667, 0.1089], ["Si", 0.6667, 0.5, 0.1089], ["Si", 0.8333, 0.8333, 0.1089], ["Si", 0.6667, 1.0, 0.1089], ["Si", 0.8333, 0.3333, 0.1089], ["Si", 0.0, 0.6667, 0.1089], ["Si", 0.0, 0.1667, 0.1089], ["C", 0.1667, 0.6667, 0.1226], ["C", 0.3333, 0.0, 0.1226], ["C", 0.1667, 0.1667, 0.1226], ["C", 0.3333, 0.5, 0.1226], ["C", 0.5, 0.8333, 0.1226], ["C", 0.5, 0.3333, 0.1226], ["C", 0.6667, 0.6667, 0.1226], ["C", 0.8333, 0.0, 0.1226], ["C", 0.6667, 0.1667, 0.1226], ["C", 0.8333, 0.5, 0.1226], ["C", 0.0, 0.8333, 0.1226], ["C", 0.0, 0.3333, 0.1226], ["Si", 0.1667, 0.6667, 0.1634], ["Si", 0.3333, 0.0, 0.1634], ["Si", 0.1667, 0.1667, 0.1634], ["Si", 0.3333, 0.5, 0.1634], ["Si", 0.5, 0.8333, 0.1634], ["Si", 0.5, 0.3333, 0.1634], ["Si", 0.6667, 0.6667, 0.1634], ["Si", 0.8333, 0.0, 0.1634], ["Si", 0.6667, 0.1667, 0.1634], ["Si", 0.8333, 0.5, 0.1634], ["Si", 0.0, 0.8333, 0.1634], ["Si", 0.0, 0.3333, 0.1634], ["C", 1.0, 0.5, 0.1769], ["C", 0.1667, 0.8333, 0.1769], ["C", 0.0, 0.0, 0.1769], ["C", 0.1667, 0.3333, 0.1769], ["C", 0.3333, 0.6667, 0.1769], ["C", 0.3333, 0.1667, 0.1769], ["C", 0.5, 0.5, 0.1769], ["C", 0.6667, 0.8333, 0.1769], ["C", 0.5, 1.0, 0.1769], ["C", 0.6667, 0.3333, 0.1769], ["C", 0.8333, 0.6667, 0.1769], ["C", 0.8333, 0.1667, 0.1769], ["Si", 1.0, 0.5, 0.2179], ["Si", 0.1667, 0.8333, 0.2179], ["Si", 0.0, 0.0, 0.2179], ["Si", 0.1667, 0.3333, 0.2179], ["Si", 0.3333, 0.6667, 0.2179], ["Si", 0.3333, 0.1667, 0.2179], ["Si", 0.5, 0.5, 0.2179], ["Si", 0.6667, 0.8333, 0.2179], ["Si", 0.5, 1.0, 0.2179], ["Si", 0.6667, 0.3333, 0.2179], ["Si", 0.8333, 0.6667, 0.2179], ["Si", 0.8333, 0.1667, 0.2179], ["C", 0.1667, 0.6667, 0.2315], ["C", 0.3333, 0.0, 0.2315], ["C", 0.1667, 0.1667, 0.2315], ["C", 0.3333, 0.5, 0.2315], ["C", 0.5, 0.8333, 0.2315], ["C", 0.5, 0.3333, 0.2315], ["C", 0.6667, 0.6667, 0.2315], ["C", 0.8333, 0.0, 0.2315], ["C", 0.6667, 0.1667, 0.2315], ["C", 0.8333, 0.5, 0.2315], ["C", 0.0, 0.8333, 0.2315], ["C", 0.0, 0.3333, 0.2315], ["H", 0.1667, 0.6667, 0.2547], ["H", 0.3333, 0.0, 0.2547], ["H", 0.1667, 0.1667, 0.2547], ["H", 0.3333, 0.5, 0.2547], ["H", 0.5, 0.8333, 0.2547], ["H", 0.5, 0.3333, 0.2547], ["H", 0.6667, 0.6667, 0.2547], ["H", 0.8333, 0.0, 0.2547], ["H", 0.6667, 0.1667, 0.2547], ["H", 0.8333, 0.5, 0.2547], ["H", 0.0, 0.8333, 0.2547], ["H", 0.0, 0.3333, 0.2547], ["La", 0.4448, 0.8234, 0.7724], ["O", 0.8249, 0.653, 0.6282], ["O", 0.2492, 0.8749, 0.9046], ["O", 0.1753, 0.8463, 0.6309], ["O", 0.0102, 0.2422, 0.918], ["La", 0.9661, 0.4856, 0.7121], ["O", 0.8684, 0.7225, 0.9026], ["O", 0.0011, 0.5072, 0.9635], ["O", 0.2815, 0.5264, 0.9005], ["O", 0.2657, 0.1516, 0.9006], ["La", 0.0671, 0.3929, 0.8686], ["O", 0.1867, 0.6366, 0.8475], ["O", 0.3708, 0.1413, 0.8243], ["O", 0.614, 0.3551, 0.7796], ["P", 0.1449, 0.0821, 0.7193], ["O", 0.7618, 0.0611, 0.7912], ["O", 0.9916, 0.9702, 0.7301], ["O", 0.0671, 0.3406, 0.8141], ["O", 0.5121, 0.1188, 0.8756], ["O", 0.4913, 0.5614, 0.7418], ["O", 0.7255, 0.4575, 0.7177], ["O", 0.522, 0.9835, 0.627], ["La", 0.4626, 0.1296, 0.926], ["O", 0.1689, 0.3594, 0.9672], ["O", 0.7486, 0.8709, 0.8503], ["O", 0.8476, 0.1575, 0.964], ["P", 0.6283, 0.993, 0.7102], ["La", 0.6463, 0.658, 0.9233], ["La", 0.9197, 0.1584, 0.7538], ["La", 0.2724, 0.9081, 0.8559], ["O", 0.0915, 0.1286, 0.7845], ["La", 0.2854, 0.3429, 0.9303], ["O", 0.5065, 0.9738, 0.9658], ["La", 0.2364, 0.2767, 0.6628], ["O", 0.1577, 0.2335, 0.7177], ["O", 0.792, 0.4616, 0.8205], ["La", 0.8209, 0.703, 0.853], ["O", 0.1662, 0.3407, 0.6246], ["La", 0.6552, 0.4557, 0.6643], ["O", 0.7495, 0.1869, 0.9183], ["La", 0.4014, 0.0394, 0.6598], ["O", 0.8223, 0.3622, 0.6684], ["O", 0.9768, 0.3989, 0.7555], ["La", 0.1885, 0.6517, 0.9255], ["O", 0.324, 0.1656, 0.9631], ["La", 0.211, 0.9884, 0.7879], ["O", 0.8186, 0.6592, 0.9624], ["La", 0.5581, 0.7466, 0.6537], ["La", 0.0688, 0.5483, 0.8], ["O", 0.6384, 0.3074, 0.6269], ["O", 0.5633, 0.3819, 0.9131], ["O", 0.2825, 0.6067, 0.7275], ["O", 0.9968, 0.4774, 0.6285], ["La", 0.0664, 0.927, 0.9267], ["La", 0.4561, 0.319, 0.8654], ["O", 0.4734, 0.0501, 0.7745], ["La", 0.7868, 0.697, 0.7291], ["O", 0.0346, 0.3423, 0.6713], ["O", 0.8019, 0.6271, 0.7805], ["La", 0.9803, 0.8259, 0.6615], ["La", 0.4254, 0.6526, 0.8481], ["O", 0.4828, 0.9052, 0.8347], ["O", 0.5818, 0.5935, 0.8759], ["O", 0.4984, 0.8253, 0.9227], ["O", 0.9972, 0.0074, 0.6297], ["O", 0.8532, 0.2045, 0.6293], ["O", 0.2119, 0.7738, 0.7807], ["O", 0.8281, 0.1816, 0.8526], ["P", 0.8595, 0.1438, 0.9305], ["O", 0.6481, 0.298, 0.9649], ["O", 0.5039, 0.5086, 0.6296], ["O", 0.5899, 0.516, 0.8162], ["O", 0.731, 0.1521, 0.7205], ["O", 0.2984, 0.39, 0.8469], ["O", 0.3238, 0.1656, 0.6285], ["O", 0.1666, 0.8309, 0.9628], ["O", 0.0004, 0.0044, 0.9651], ["P", 0.3814, 0.5511, 0.72], ["O", 0.4007, 0.5219, 0.6889], ["La", 0.9316, 0.0689, 0.8248], ["O", 0.6413, 0.8888, 0.7318], ["O", 0.1648, 0.0405, 0.6879], ["La", 0.2905, 0.3665, 0.7981], ["O", 0.9888, 0.5103, 0.8982], ["O", 0.3527, 0.6723, 0.6285], ["O", 0.2669, 0.0899, 0.7383], ["La", 0.8089, 0.4581, 0.9302], ["La", 0.6584, 0.0027, 0.8778], ["O", 0.7212, 0.707, 0.6808], ["P", 0.9281, 0.3421, 0.6494], ["O", 0.8078, 0.9882, 0.9202], ["La", 0.5415, 0.2253, 0.7331], ["O", 0.6398, 0.8322, 0.9665], ["O", 0.461, 0.249, 0.6853], ["O", 0.4727, 0.9725, 0.7105], ["O", 0.9796, 0.7034, 0.7038], ["O", 0.6609, 0.9673, 0.6794], ["La", 0.6173, 0.1555, 0.8146], ["O", 0.3476, 0.6044, 0.7985], ["P", 0.5056, 0.8356, 0.9549], ["P", 0.6989, 0.4923, 0.7982], ["O", 0.4922, 0.5102, 0.9634], ["O", 0.0491, 0.8868, 0.8331], ["O", 0.3674, 0.6999, 0.967]]}, "definitions": "The barrier for holes is the channel's valence edge less the insulator's, and that for electrons is the insulator's conduction edge less the channel's. By our own rule, the glass's valence edge passes over one filled level for every 20 anions, which in oxides usually puts it 0.2 to 0.7 eV under the highest, and with nitrogen can put it further. Its conduction edge passes over up to as many empty levels that are spread over fewer than ten atoms.", "run_times": ["r²SCAN and HSE06 on the channel's crystal (8 atoms): 8 s on 16 vCPUs (Intel Xeon).", "melt, quench and vibrations of the glass with PET-MAD, 6 runs (97 atoms): 1,382 to 1,600 s each on 4 vCPUs (Intel Xeon).", "r²SCAN relaxation of the glass in the DFT code, 6 runs (97 atoms): 330 to 1,304 s each on 16 vCPUs (Intel Xeon).", "levels of the glass in the DFT code, once with HSE06 and twice with dielectric-dependent PBE0, 6 runs (97 atoms): 269 to 542 s each on 16 vCPUs (AMD EPYC, Intel Xeon).", "melt and quench of the insulator on the channel with PET-MAD, 10 runs (272 atoms): 745 to 1,387 s each on 16 vCPUs (AMD EPYC, Intel Xeon).", "r²SCAN relaxation of the stack in the DFT code, 10 runs (368 atoms): 270 to 1,021 s each on 16 vCPUs (AMD EPYC, Intel Xeon)."]}